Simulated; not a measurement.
{"formula": "MgAl2O4", "space_group": "P3m1", "property": "surface energy and band edges", "of": {"face": "(1 0 -1 1)", "terminations": ["Mg (out of MgO3), with O at 0.87 Å, 3 O (out of MgO3) at 1.09 Å and 3 Al at 1.35 Å beneath it as cut", "Mg (out of MgO3), with Al at 0.59 Å, O at 0.89 Å, 3 O (out of MgO3) at 1.08 Å and MgAl2 at 1.34 Å beneath it as cut"]}, "method": {"name": "r²SCAN on a slab", "program": "dft"}, "notes": ["The cut isn't flat, but goes round some atoms.", "The cut breaks 11.8 Al–O (1.90 to 2.04 Å) and 8.2 Mg–O (1.91 to 2.09 Å) bonds per nm², for the two new faces together.", "The slab's two sides differ, so its energy and stress are their means, and any pair of numbers is in the order of the terminations.", "The slab is bare and stoichiometric. A learned potential (PET-OMat) chose its cut.", "The remaining notes are on the crystal's structure and ground state.", "The gap in r²SCAN is typically 20 to 30% too narrow, by our tests."], "caution": "Some of these results are doubtful; see the notes after them.", "structure": {"cell": {"a": 5.713, "c": 14.005}, "sites": [["Mg", "1a", 0, 0, 0], ["Mg", "1a", 0, 0, 0.2491], ["Mg", "1a", 0, 0, 0.6223], ["Mg", "1b", "1/3", "2/3", 0.3379], ["Mg", "1b", "1/3", "2/3", 0.58], ["Mg", "1c", "2/3", "1/3", 0.9178], ["Al", "1b", "1/3", "2/3", 0.9611], ["Al", "1c", "2/3", "1/3", 0.2931], ["Al", "1c", "2/3", "1/3", 0.6696], ["Al", "3d", 0.1689, 0.8311, 0.7933], ["Al", "3d", 0.5002, 0.4998, 0.1267], ["Al", "3d", 0.8361, 0.1639, 0.458], ["O", "1a", 0, 0, 0.3857], ["O", "1a", 0, 0, 0.8584], ["O", "1b", "1/3", "2/3", 0.1967], ["O", "1b", "1/3", "2/3", 0.7219], ["O", "1c", "2/3", "1/3", 0.0558], ["O", "1c", "2/3", "1/3", 0.5405], ["O", "3d", 0.1539, 0.8461, 0.5301], ["O", "3d", 0.1845, 0.8155, 0.0472], ["O", "3d", 0.481, 0.519, 0.8726], ["O", "3d", 0.5206, 0.4794, 0.3808], ["O", "3d", 0.815, 0.185, 0.2042], ["O", "3d", 0.8369, 0.1631, 0.7171]], "relaxed_in": "r²SCAN", "starting_structure": "a calculated one from the Materials Project", "slab": {"atoms": 210, "thickness_A": 23.3, "surface_cell": {"a": 5.71, "b": 15.13, "gamma": 79.1}}}, "values": {"mean_surface_energy_J_per_m2": null, "ionisation_energy_eV": null, "electron_affinity_eV": null}, "ground_state": {"method": "r²SCAN", "program": "dft", "energy_above_hull_meV_per_atom": 9, "magnetic_order": "none"}, "notes_on_the_results": {"notes": ["As cut, the slab has an electric field inside, from a polar cut or from charge that passes between its sides, and it wasn't relaxed. Another termination of this face needn't have one. Such a field tilts a slab's levels, and makes its energy depend on its thickness. So its figures are unreliable, and none is given as a value.", "The remaining notes are on the crystal's structure and ground state.", "The crystal lies 9 meV per atom above another structure of this formula, a measured one (COD 9005807) in space group Fd-3m."], "on_the_method": {"known_error": "None applies, since it gives no value."}}, "run_times": {"this_property": ["The learned potential PET-OMat, first guess at the structure, which DFT may not use (42 atoms): 16 s on 4 vCPUs (AMD EPYC).", "The learned potential PET-OMat, screening and relaxations of candidate slabs, 9 runs: from 9 s (at most 128 atoms) to 9.8 min (at most 200 atoms, 6 faces) on 16 vCPUs, summing to 42 min.", "r²SCAN single point, 26 runs: from 17 s (168 atoms, 2 k-points, cell with vacuum) to 22 min (210 atoms, 40 k-points, cell with vacuum) on 16 vCPUs, summing to 2.1 h.", "r²SCAN single point, 6 runs (42 atoms): from 28 s (32 k-points) to 2.0 min (48 k-points) on 4 vCPUs (Intel Xeon), summing to 7.4 min.", "r²SCAN relaxation in a fixed cell, 7 runs (cell with vacuum): from 84 s (168 atoms, 4 k-points, 6 steps) to 14 min (210 atoms, 21 k-points, 6 steps) on 16 vCPUs (Intel Xeon), summing to 34 min.", "HSE06 single point with band energies (42 atoms, 36 k-points, bands at 1 k-point): 25 s on 16 vCPUs (AMD EPYC).", "r²SCAN single point with band energies (42 atoms, 36 k-points, bands at 1 k-point): 27 s on 4 vCPUs (Intel Xeon).", "r²SCAN single point with band energies, 2 runs (252 atoms, 6 k-points, bands at 14 k-points, cell with vacuum): 3.4 min each on 16 vCPUs (AMD EPYC).", "HSE06 single point, 3 runs (cell with vacuum): from 87 s (168 atoms, 2 k-points) to 7.5 min (126 atoms, 8 k-points) on 16 vCPUs, summing to 16 min.", "Together these used 60 vCPU-hours.", "These runs were for 8 cuts of its faces together."]}}